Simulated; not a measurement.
{"formula": "Sb2Te3", "space_group": "C2/m", "property": "point defect", "of": {"defect": "N on Te's site", "site": ["Te", "4i", 0.3638, 0, 0.5035]}, "method": {"name": "r²SCAN+rVV10 supercell at one k-point, searched from several starting structures in PBEsol, corrected for its size, and set against HSE06's band edges", "program": "VASP 6.6.1, with our DFT code for the band edges and the permittivity, and pydefect 0.10.1 for the correction", "known_error": "Twenty-four acceptors' levels were 0.26 eV from measured ones on average, and mostly too deep; formation energies were 0.5 eV off for Schottky and Frenkel pairs, nearly all in halides, and a like calculation of neutral oxygen vacancies was 0.8 eV off."}, "notes": ["N₂ is taken as no richer than at 1000 K and 1 bar, and all else is at 0 K.", "The remaining notes are on the crystal's structure and ground state.", "Without spin–orbit coupling, a narrow gap in r²SCAN+rVV10 of a compound of Sb, Te, Hg or Tl can be too wide as well as too narrow.", "With spin–orbit coupling a gap in r²SCAN+rVV10 is usually too narrow, so it needn't be nearer the real one than the gap without."], "caution": "Some of these results are doubtful; see the notes after them.", "structure": {"cell": {"a": 15.457, "b": 4.247, "c": 10.175, "beta": 95.4}, "sites": [["Sb", "4i", 0.0185, 0, 0.2855], ["Sb", "4i", 0.2352, 0, 0.6837], ["Te", "4i", 0.1698, 0, 0.1454], ["Te", "4i", 0.3638, 0, 0.5035], ["Te", "4i", 0.427, 0, 0.1381]], "relaxed_in": "r²SCAN+rVV10", "starting_structure": "a calculated one from the Materials Project"}, "values": {"host_band_gap_eV": 0.52, "stable_charges": [1, -1], "further_charges_may_be_stable": true, "transition_levels": [{"charges": "+1/-1", "above_valence_band_eV": 0.01, "below_conduction_band_eV": 0.51}], "formation_energy_with_fermi_level_at_valence_band_top_eV": {"+1": 2.65, "-1": 2.67}, "formation_energy_with_fermi_level_in_mid_gap_eV": 2.41, "growth_for_these_energies": {"favours_the_defect": "most", "chemical_potentials_from_elements_at_0_K_eV": {"N": -1.03, "Te": 0.0}, "in_equilibrium_with": ["N₂ gas at 1000 K and 1 bar", "solid Sb₈Te₉"]}}, "ground_state": {"method": "r²SCAN+rVV10", "program": "our DFT code", "energy_above_hull_meV_per_atom": 35, "magnetic_order": "none"}, "notes_on_the_results": {"notes": ["Charges from +1 to −1 were calculated, in a supercell of 50 atoms whose images lie 10.2 Å apart. There, at one mean-value k-point, away from Γ, VASP relaxed nine defect structures with PBEsol, and then, with r²SCAN+rVV10, the best at each charge that the defect held. A relaxation stops, often at its first step in the second functional, once it is predicted to gain under 4 meV more in the first or 8 meV in the second, and that gain is counted. One that runs out of steps may have up to 50 meV left. The size correction (after Kumagai and Oba) uses a static permittivity of 17 to 183 by axis, from our DFT code's perturbation theory with r²SCAN. That functional gives this crystal a direct gap of only 0.43 eV, so the permittivity is a rough one, from a coarse k-mesh that avoids the points of high symmetry. Of three sites it is on the one that is lowest at a charge of −1, by 0.17 and 0.58 eV in PBEsol. Its other charges were started only there, and on another site its levels may differ.", "Aligned by the mean electrostatic potential, HSE06's valence-band top lies 0.12 eV below r²SCAN+rVV10's, and its conduction-band bottom 0.09 eV above r²SCAN+rVV10's, whose gap is 0.30 eV with the supercell's settings. These values leave out spin–orbit coupling, which narrows the ground state's gap by 0.11 eV. Unless it is said below, a deep level stays put while those edges move, so its depth changes by that edge's shift.", "The level (+1/−1) takes more than one electron at once, but there the charge 0 lies 0.01 eV higher by a hydrogen-like estimate, so near that a negative U isn't shown.", "At a charge of −1, it has 3 Sb at 2.07 to 2.14 Å, where Te had 5 Sb at 2.83 to 3.42 Å (of which 2 Sb are now 4.36 Å away), and lies 1.1 Å off the site. At a charge of +1, it has 3 Sb at 2.06 to 2.14 Å, where Te had 5 Sb at 2.83 to 3.42 Å (of which 2 Sb are now 4.31 Å away), and lies 1.1 Å off the site.", "These energies put the crystal 5 meV per atom above its competing phases of other formulas, which is within the functional's error, so it is taken as level with them, which narrows the chemical potentials' range or fixes them.", "At a charge of +1 at least one starting structure didn't settle, or rearranged the whole cell, and is left out.", "The level (+1/−1) lies so near the valence-band top that the charge +1 may not be stable. Only the nearest neighbours are listed, so longer bonds may be left out.", "The remaining notes are on the crystal's structure and ground state.", "The crystal lies 35 meV per atom above another structure of this formula, a measured one (COD 9007590) in space group R-3m, whose strongest bonds, judged by their lengths, form layers."]}, "run_times": {"this_property": ["Our DFT code, r²SCAN single point, 2 runs (10 atoms): 9 s (36 k-points) and 16 s (120 k-points) on 4 vCPUs (AMD EPYC).", "Our DFT code, r²SCAN single point with band energies, 4 runs (10 atoms, 81 k-points): from 7 s (bands at 68 k-points) to 13 s (bands at 132 k-points) on 16 vCPUs (AMD EPYC), summing to 39 s.", "Our DFT code, r²SCAN single point with band energies, 3 runs (10 atoms): from 7 s (60 k-points, bands at 4 k-points) to 18 s (81 k-points, bands at 30 k-points) on 4 vCPUs (AMD EPYC), summing to 38 s.", "Our DFT code, HSE06 single point with band energies (10 atoms, 60 k-points, bands at 11 k-points): 5.7 min on 16 vCPUs (AMD EPYC).", "Our DFT code, r²SCAN DFPT permittivity and Born charges with their ground state (10 atoms, 30 k-points): 2.9 min on 16 vCPUs (AMD EPYC).", "Our DFT code, r²SCAN DFPT Γ-point phonons with their ground state (10 atoms, 30 k-points): 6.9 min on 16 vCPUs (AMD EPYC).", "pydefect, finite-size charge corrections, 8 runs: 2 to 3 s each on 4 vCPUs, summing to 17 s.", "Its runs, timed or not, include those on the perfect crystal, and any on an element, but not those behind its hull of competing phases."]}}